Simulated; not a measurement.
{"film": "amorphous La₂Si₂O₇", "guest": "W", "method": "Plane-wave PAW DFT in our DFT code, at Γ, in fixed periodic cells with one added atom of the guest. Many starts were proposed by a learned potential, and r²SCAN found every structure here, with a cutoff of 330 eV, coarse grids and a held total spin. Energies are single points at those structures, with a free spin and the program's search for lower electronic states, in r²SCAN, r²SCAN+rVV10 and PBEsol at 570 eV, and in HSE06 and DD-PBE0 at 510 eV. (The cutoffs are smooth, and the program's warnings quote their upper ends, 10% higher.) Another method may prefer another site, spin or path than r²SCAN's. DD-PBE0 is PBE0 with 1/ε∞ of exact exchange, here 0.31. A full shell with a wide gap was tested for a magnetic state only in r²SCAN. There is no spin–orbit coupling, and no thermal or zero-point term. A cell's highest filled and lowest empty Kohn–Sham levels are given where they lie at the guest, shifted for its images, which can put them outside the gap.", "cells": "The film is modelled by 6 periodic cells, with no surface, which were chosen from 8 for a low energy, a wide gap and few dangling bonds. First the learned potential PET-MAD-S 1.6 quenched them from the melt at a median rate of about 70 K/ps, with springs to keep hot anions from pairing. r²SCAN, in an earlier build of our DFT code, then aged each by keeping whichever of over 100 local disturbances lowered it, and r²SCAN+rVV10 relaxed it to zero stress. This record uses 2 of them.", "check_against_measurements": "We found no measured energy of solution or charge level to check these against. Ten ions' bonds in silica, two silicate glasses and As₂Se₃ were a mean of 3.7% from those in X-ray absorption, and mostly too long, which missed our mark of 3%. The measured ions have compensating charges nearby, which these lack, and six are in a glass of another composition.", "known_errors": "Cells scatter by a median 0.14 eV, and in 10 trials another seed's first search moved the stablest energy by a mean of 0.15 eV (each about 6% of a typical one), and at worst by 0.65 eV. In cells four times as large, 9 energies at charge +1 moved by a mean of 0.02 eV (about 1%), 16 at +2 by 0.10 eV (2%), and 10 at higher charges by 0.25 eV (5%), and at worst by 0.53 eV. About a tenth of charged sites have a potential that is centred away from the guest, and can be further off. VASP's r²SCAN, at the same structures, differed from 21 energies of solution by a mean of 0.04 eV (1.5%). A search twice as hard found a site over 0.1 eV lower for 16 of 81 charges, and ended that much higher for 3. Real films have rarer and deeper sites, and other defects, than a few small cells do, and their density may differ.", "film_alone": {"atoms_in_a_cell": {"La": 20, "O": 70, "Si": 20}, "density_g_per_cm3": 4.71, "r²SCAN_permittivity_at_Γ_as_a_median_of_three_cells": {"static": 13.55, "optical": 3.24}, "gap_at_Γ_eV": {"r²SCAN": 4.78, "r²SCAN+rVV10": 4.72, "PBEsol": 4.19, "HSE06": 6.01, "DD-PBE0": 7.32}}, "definitions": "An energy of solution is that of moving one atom from its own crystal (bcc W, relaxed in each semilocal method on a dense mesh), or from the vacuum, to the lowest site found in a cell. Any electrons go to or from the middle of that method's gap. A real contact sets another Fermi level, and each eV higher adds the charge × 1 eV, so a negative energy needn't mean that the metal dissolves. A charge is the whole cell's, and needn't be the guest's oxidation state. Its images are corrected by Kumagai and Oba's scheme. Charges from 0 to +5 were tried. A learned potential relaxed over 100 starts in a cell, in its voids and its bonds, and at each charge r²SCAN relaxed the lowest few and some others. In cell 1 r²SCAN also started from low sites found there for Ga, Mg and W. In cell 2 r²SCAN also started from low sites found there for Fe and Ir. The guest replaces no atom, so a slow reaction with the film could end lower. A charge has values only if r²SCAN leaves no loose electron, hole or spin in the film in at least half of the cells, though the film's own bonds may take up or give a pair of electrons. A level under 0 or over the gap lies in a band. Two of the film's atoms count as bonded up to 0.33 Å over their covalent radii's sum, unless both are Si, Ge, B or P and they share two or more N, O or C neighbours. A bond is listed as broken or made only if their distance also changes by over 0.5 Å, and a metal's contacts with metals, Si or Ge aren't listed.", "stablest_charge_at_mid-gap": {"r²SCAN": "+3", "r²SCAN+rVV10": "+3", "PBEsol": "+3", "HSE06": "+4"}, "its_mean_energy_of_solution_eV": {"from_the_free_atom": {"r²SCAN+rVV10": -7.77}}, "references'_moments_μB": {"the_free_atom": 6.0}, "mean_charge_levels_over_the_valence_edge_eV": {"r²SCAN": {"+4/+3": 2.32, "+3/+2": 3.09, "+2/0": 3.7}, "r²SCAN+rVV10": {"+5/+4": 1.69, "+4/+3": 2.31, "+3/+2": 3.08, "+2/0": 3.7}, "PBEsol": {"+5/+4": 1.59, "+4/+3": 2.03, "+3/+2": 2.56, "+2/0": 3.27}, "HSE06": {"+5/+4": 2.41, "+4/+3": 3.11, "+3/+2": 3.84, "+2/0": 4.45}, "DD-PBE0": {"+5/+4": 3.1, "+4/+3": 3.85, "+3/+2": 4.65, "+2/0": 5.23}}, "methods_agree_on": {"the_stablest_charge": false, "the_sign_from_its_crystal": true, "the_sign_from_the_free_atom": true}, "by_charge": {"0": {"mean_from_its_crystal_eV": {"r²SCAN": 4.11, "r²SCAN+rVV10": 3.98, "PBEsol": 3.92}, "mean_from_the_free_atom_eV": {"r²SCAN": -3.81, "r²SCAN+rVV10": -4.37, "PBEsol": -5.22, "HSE06": -3.24, "DD-PBE0": -3.07}, "r²SCAN_lowest_sites": {"cell 1": {"film's_bonds_changed": {"broken": {"La–O": 38, "Si–O": 3}, "made": {"La–O": 32, "Si–O": 2}}, "neighbours_Å": "O 1.88, O 1.96, O 2.20, O 2.20, Si 2.39", "guest's_Bader_charge_e": 1.34, "cell's_moment_μB": 0, "highest_filled_level": {"over_the_film's_valence_edge_eV": 3.74, "share_on_the_guest": 0.44}}, "cell 2": {"film's_bonds_changed": {"broken": {"La–O": 6, "Si–O": 2}, "made": {"La–O": 6}}, "guest's_Bader_charge_e": 1.44, "cell's_moment_μB": 0, "highest_filled_level": {"over_the_film's_valence_edge_eV": 2.08, "share_on_the_guest": 0.58}, "lowest_empty_level": {"over_the_film's_valence_edge_eV": 3.99, "share_on_the_guest": 0.48}}}}, "+1": {"mean_from_its_crystal_eV": {"r²SCAN": 2.84, "r²SCAN+rVV10": 2.68, "PBEsol": 2.92}, "mean_from_the_free_atom_eV": {"r²SCAN": -5.09, "r²SCAN+rVV10": -5.67, "PBEsol": -6.23, "HSE06": -4.65, "DD-PBE0": -4.64}, "r²SCAN_lowest_sites": {"cell 1": {"charge_correction_in_that_eV": 0.14, "film's_bonds_changed": {"broken": {"La–O": 36, "Si–O": 3}, "made": {"La–O": 32, "Si–O": 2}}, "neighbours_Å": "O 1.85, O 1.91, O 2.19, O 2.22, Si 2.49", "guest's_Bader_charge_e": 1.57, "cell's_moment_μB": 1.0, "guest's_Hirshfeld_moment_μB": 0.7, "highest_filled_level": {"over_the_film's_valence_edge_eV": 3.18, "share_on_the_guest": 0.55}}, "cell 2": {"charge_correction_in_that_eV": 0.11, "film's_bonds_changed": {"broken": {"La–O": 2, "Si–O": 1}, "made": {"La–O": 3}}, "neighbours_Å": "O 1.77, O 2.12, O 2.15, O 2.34, Si 2.59, La 3.17", "guest's_Bader_charge_e": 1.44, "cell's_moment_μB": 1.0, "guest's_Hirshfeld_moment_μB": 0.66, "highest_filled_level": {"over_the_film's_valence_edge_eV": 2.27, "share_on_the_guest": 0.65}, "lowest_empty_level": {"over_the_film's_valence_edge_eV": 3.73, "share_on_the_guest": 0.43}}}}, "+2": {"mean_from_its_crystal_eV": {"r²SCAN+rVV10": 1.31, "PBEsol": 1.58}, "mean_from_the_free_atom_eV": {"r²SCAN": -6.44, "r²SCAN+rVV10": -7.04, "PBEsol": -7.56, "HSE06": -6.14, "DD-PBE0": -6.22}, "r²SCAN_lowest_sites": {"cell 1": {"charge_correction_in_that_eV": 0.47, "film's_bonds_changed": {"broken": {"La–O": 36, "Si–O": 3}, "made": {"La–O": 34, "Si–O": 2}}, "neighbours_Å": "O 1.80, O 1.84, O 2.10, O 2.21, Si 2.53", "guest's_Bader_charge_e": 1.85, "cell's_moment_μB": 0, "highest_filled_level": {"over_the_film's_valence_edge_eV": 2.17, "share_on_the_guest": 0.55}, "lowest_empty_level": {"over_the_film's_valence_edge_eV": 3.73, "share_on_the_guest": 0.55}}, "cell 2": {"charge_correction_in_that_eV": 0.23, "film's_bonds_changed": {"broken": {"La–O": 8, "Si–O": 1}, "made": {"La–O": 6, "Si–O": 1}}, "neighbours_Å": "O 1.79, O 2.02, O 2.18, O 2.20, O 2.21, La 2.96", "guest's_Bader_charge_e": 1.62, "cell's_moment_μB": 0, "highest_filled_level": {"over_the_film's_valence_edge_eV": 2.94, "share_on_the_guest": 0.56}}}}, "+3": {"mean_from_the_free_atom_eV": {"r²SCAN+rVV10": -7.77, "HSE06": -6.98, "DD-PBE0": -7.22}, "r²SCAN_lowest_sites": {"cell 1": {"charge_correction_in_that_eV": 0.95, "film's_bonds_changed": {"broken": {"La–O": 42, "Si–O": 2}, "made": {"La–O": 41, "Si–O": 2}}, "guest's_Bader_charge_e": 1.81, "cell's_moment_μB": 1.0, "guest's_Hirshfeld_moment_μB": 0.85, "highest_filled_level": {"over_the_film's_valence_edge_eV": 1.63, "share_on_the_guest": 0.7}, "lowest_empty_level": {"over_the_film's_valence_edge_eV": 3.36, "share_on_the_guest": 0.57}}, "cell 2": {"charge_correction_in_that_eV": 0.68, "film's_bonds_changed": {"broken": {"La–O": 9, "Si–O": 1}, "made": {"La–O": 11, "Si–O": 1}}, "neighbours_Å": "O 1.79, O 1.98, O 2.08, O 2.13, O 2.20", "guest's_Bader_charge_e": 1.95, "cell's_moment_μB": 1.0, "guest's_Hirshfeld_moment_μB": 0.74, "highest_filled_level": {"over_the_film's_valence_edge_eV": 2.06, "share_on_the_guest": 0.52}, "lowest_empty_level": {"over_the_film's_valence_edge_eV": 3.48, "share_on_the_guest": 0.46}}}}}, "doubts": ["The cells are too small for a higher charge, which may be stabler.", "Some of these results are doubtful; see the notes after them."], "notes_on_the_results": {"doubts": ["At charge 0 in cell 2, the film ends 0.11 eV lower in r²SCAN once the guest is taken out again, and that gain isn't counted."]}, "run_times": ["the guest's starting places, by geometry alone, 2 runs: 7 to 9 s each on 4 vCPUs (AMD EPYC 9755).", "relaxations with a learned potential, and not DFT, 24 runs (111 atoms): 4 to 49 s each on one shared H100.", "relaxations at each charge, in r²SCAN at the searches' cutoff, in our DFT code, 2 runs (111 atoms): 359 to 406 s each on one H100.", "relaxations at each charge, in r²SCAN at the searches' cutoff, in our DFT code, 14 runs (111 atoms): 768 to 6,182 s each on 4 vCPUs (AMD EPYC, AMD EPYC 9755).", "relaxations of the film with the guest taken out, in r²SCAN at the searches' cutoff, in our DFT code, 9 runs (110 atoms): 334 to 2,135 s each on 4 vCPUs (AMD EPYC, AMD EPYC 9755).", "single points in r²SCAN, with the search for lower states, in our DFT code, 9 runs (110 atoms): 62 to 461 s each on 8 vCPUs (AMD EPYC 9755).", "single points in r²SCAN, then r²SCAN+rVV10, then PBEsol, with the search for lower states, in our DFT code, 14 runs (110 to 111 atoms): 94 to 879 s each on 8 vCPUs (AMD EPYC, AMD EPYC 9755, Intel Xeon).", "single points in HSE06, then DD-PBE0, with the search for lower states, in our DFT code, 2 runs (110 atoms): 14 to 22 s each on one H200.", "single points in HSE06, then DD-PBE0, with the search for lower states, in our DFT code, 12 runs (111 atoms): 32 to 83 s each on one H100.", "the free atom in r²SCAN, in our DFT code (1 atoms): 44 s on 8 vCPUs (AMD EPYC).", "the free atom in r²SCAN+rVV10, in our DFT code (1 atoms): 45 s on 8 vCPUs (AMD EPYC).", "the free atom in PBEsol, in our DFT code (1 atoms): 18 s on 8 vCPUs (AMD EPYC).", "the free atom in HSE06, in our DFT code (1 atoms): 46 s on 8 vCPUs (AMD EPYC).", "the free atom in DD-PBE0, in our DFT code (1 atoms): 73 s on 8 vCPUs (AMD EPYC 9755).", "the guest's own crystal, relaxed in r²SCAN, in our DFT code (1 atoms): 10 s on 8 vCPUs (AMD EPYC).", "the guest's own crystal, relaxed in r²SCAN+rVV10, in our DFT code (1 atoms): 9 s on 8 vCPUs (AMD EPYC).", "the guest's own crystal, relaxed in PBEsol, in our DFT code (1 atoms): 8 s on 8 vCPUs (AMD EPYC)."]}